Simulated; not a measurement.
{"formula": "AlSbO3", "space_group": "P2_12_12_1", "property": "one free layer's structure and bands, and the energy to peel it off the crystal", "method": {"name": "r²SCAN+rVV10, with HSE06 for the gap that is marked so", "program": "dft", "known_error": "In our tests its exfoliation energies lay within the wide scatter of measurements for three crystals and 35% under the one measurement for a fourth, the gaps of 11 monolayers were on average a fifth narrower than tunnelling spectra give on a substrate (which itself narrows them), and the ionisation energies of three dichalcogenides were within 0.15 eV of the usual values on a substrate, so that with the narrow gaps their affinities came out 0.4 to 0.6 eV too large, while wide-gap BN's ionisation energy was 1.5 eV too small. Those tests were all without HSE06."}, "notes": ["Energies are for each Å² that the layer has in the crystal.", "X lies along the layer's a, and Y along its b.", "Here k is in the reciprocal vectors of the layer's cell.", "The layer's other figures leave out spin–orbit coupling.", "The layer was relaxed with about 14 Å of vacuum between its images, keeping its symmetry, and wasn't tested for distortions or unstable vibrations. Its cell is converged to about 0.3% by its stress, with any steps made between relaxations in fixed cells.", "The space group and the ground state are the bulk crystal's, as are the sizes of the errors in the later notes, though their warnings about the method hold for the layer too.", "The remaining notes are on the crystal's structure and ground state.", "The gap in r²SCAN+rVV10 is typically 20 to 30% too narrow, by our tests."], "caution": "Some of these results are doubtful; see the notes after them.", "structure": {"free_layer": {"layer_group_in_its_standard_setting": "p2_111", "cell": {"a": 4.854, "b": 5.314, "gamma": 90.0}, "columns": ["element", "x", "y", "height_Å"], "atoms": [["Al", 0.507, 0.1771, -0.03], ["Al", 0.007, 0.8229, 0.03], ["Sb", 0.9961, 0.3109, -2.113], ["Sb", 0.4961, 0.6891, 2.113], ["O", 0.3731, 0.2599, -1.571], ["O", 0.9472, 0.6347, -1.334], ["O", 0.8622, 0.1225, -0.431], ["O", 0.3622, 0.8775, 0.431], ["O", 0.4472, 0.3653, 1.334], ["O", 0.8731, 0.7401, 1.571]], "relaxed_in": "r²SCAN+rVV10"}, "bulk_crystal": {"cell": {"a": 5.025, "b": 5.39, "c": 11.162}, "sites": [["Al", "4a", 0.2439, 0.0819, 0.4885], ["Sb", "4a", 0.2455, 0.4346, 0.191], ["O", "4a", 0.0943, 0.6511, 0.0495], ["O", "4a", 0.1058, 0.9606, 0.8482], ["O", "4a", 0.234, 0.1518, 0.0906]], "relaxed_in": "r²SCAN+rVV10", "starting_structure": "a calculated one from the Materials Project"}}, "values": {"exfoliation_energy_meV_per_Å2": 23.2, "exfoliation_energy_meV_per_atom": 63, "exfoliation_energy_without_relaxing_the_layer_meV_per_Å2": 31.1, "layer_band_gap_eV": 5.14, "layer_gap_is_direct": null, "layer_least_direct_gap_eV": 5.21, "layer_least_direct_gap_at": "a point near k = (0.13, 0.5)", "layer_band_gap_hse06_eV": 5.86, "layer_band_gap_with_spin_orbit_eV": 5.11, "layer_ionisation_energy_eV": 6.55, "layer_electron_affinity_eV": 1.41, "layer_magnetic_order": "none", "layer_thickness_between_outermost_nuclei_Å": 4.23, "layer_strain_when_freed_percent": {"least": -3.4, "greatest": -1.4}, "layer_spacing_in_the_crystal_Å": 5.58, "shortest_contact_between_layers_Å": 2.86}, "ground_state": {"method": "r²SCAN+rVV10", "program": "dft", "energy_above_hull_meV_per_atom": 117, "magnetic_order": "none"}, "notes_on_the_results": {"notes": ["The layer's gap comes out indirect, with its valence top at Γ and its conduction bottom at Y, but by under 0.1 eV, too little for the method to settle.", "In HSE06, by the DFT code, at the same positions and without spin–orbit coupling, the layer's gap is 5.86 eV, direct or nearly so. The crystal's gap in HSE06 is 5.19 eV.", "In the DFT code's r²SCAN+rVV10, the layer's gap is 5.11 eV with spin–orbit coupling and 5.14 eV without.", "The shortest contact between the crystal's layers is Sb–O, which may be partly a chemical bond, unlike those in the van der Waals crystals of our tests.", "The remaining notes are on the crystal's structure and ground state.", "The crystal's relaxation began in space group P2_1 with 20 atoms in the primitive cell, and ended within 0.03 Å of the higher symmetry of space group P2_12_12_1.", "Another structure of this formula, one from Alexandria in space group R-3, lies 116 meV per atom below the crystal."]}, "run_times": {"this_property": ["r²SCAN+rVV10 single point, 3 runs (20 atoms, 75 k-points): 9 to 12 s each on 16 vCPUs (AMD EPYC), summing to 33 s.", "r²SCAN+rVV10 single point, 3 runs (10 atoms, cell with vacuum): from 10 s to 16 s (both of those: 25 k-points) on 4 vCPUs (AMD EPYC), summing to 40 s.", "r²SCAN+rVV10 relaxation in a fixed cell, 5 runs (10 atoms, 25 k-points, cell with vacuum): from 7 s (5 steps) to 13 s (8 steps) on 16 vCPUs (AMD EPYC), summing to 50 s.", "r²SCAN+rVV10 single point with band energies, 4 runs (10 atoms, cell with vacuum): from 7 s (25 k-points, bands at 70 k-points) to 9 s (24 k-points, bands at 35 k-points) on 16 vCPUs (AMD EPYC), summing to 31 s.", "HSE06 single point with band energies, 2 runs: 16 s (20 atoms, 16 k-points, bands at 2 k-points) and 18 s (10 atoms, 12 k-points, bands at 4 k-points, cell with vacuum) on 16 vCPUs (AMD EPYC).", "r²SCAN+rVV10+SOC single point with band energies (10 atoms, 16 k-points, bands at 14 k-points, cell with vacuum): 12 s on 16 vCPUs (AMD EPYC).", "Together these used 45 vCPU-minutes."]}}